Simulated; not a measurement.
{"formula": "Cs2NbI2Br4", "space_group": "I4/mmm", "property": "lattice thermal conductivity", "of": {"temperature_K": 600}, "method": {"name": "the phonons' Boltzmann equation with three-phonon, four-phonon and isotope scattering but none by spins, and wave-like tunnelling between branches, on forces from r²SCAN+rVV10", "program": "The DFT code, phono3py 4.13 and FourPhonon 1.3, with our own scripts for the force constants", "known_error": "In our tests near 300 K, some in PBEsol, crystals that were too anharmonic for this method or had imaginary modes came out at 0.3 to 4 times the measured value."}, "notes": ["I and Br are ordered here on sites with like surroundings, over which a real sample may mix them at random. The conductivity is the ordered model's. Scattering by disorder is left out, so the disordered alloy's may be several times lower, above all where it mixes unlike masses.", "The forces are those of the ferromagnetic state that was calculated, at 0 K. Heat that the spins carry is left out, and so is their scattering of phonons. That scattering would lower the lattice's part, above all where the spins are disordered. In our test at 300 K, MnF₂, MnO and MnTe, and NiO and Fe₂O₃ with a U, came out at 0.7 to 1.4 times their measured conductivities, but Cr₂O₃ at 3.4 times.", "Wavevectors q are in the reciprocal axes of the conventional cell.", "The values leave out spin–orbit coupling.", "The remaining notes are on the crystal's structure and ground state.", "Without a U, the gap in r²SCAN+rVV10 of a compound with moments on an open d shell can be several times too narrow.", "r²SCAN+rVV10 can choose the wrong magnetic order, or give one to a crystal that really has none."], "caution": "Some of these results are doubtful; see the notes after them.", "values": {"conductivity_W_per_m_K": null}, "structure": {"cell": {"a": 7.789, "c": 10.99}, "sites": [["Cs", "4d", 0, 0.5, 0.25], ["Nb", "2a", 0, 0, 0], ["I", "4e", 0, 0, 0.2569], ["Br", "8h", 0.2339, 0.2339, 0]], "relaxed_in": "r²SCAN+rVV10", "starting_structure": "a calculated one from the Alexandria database"}, "ground_state": {"method": "r²SCAN+rVV10", "program": "dft", "energy_above_hull_meV_per_atom": 4, "magnetic_order": "ferromagnetic", "kind_of_order_is_decided_in_this_method": false}, "notes_on_the_results": {"notes": ["The conductivity isn't settled, since in displacements as large as thermal motion's at 600 K the cubic forces are 36.5% of the harmonic ones, and we trust force constants of the lattice at rest only up to 30%. The fitted force constants give no imaginary phonon.", "Its phonons' widths are on average 32.1% of their frequencies, counting none as over 100%, where we trust this perturbation theory only up to 8%. Without four-phonon scattering, whose calculated rates are unsure once they are so high, the mean width would be 12.8%. The solution itself came to 0.18 W/(m K), as a mean over directions. That and the figures below may be far off, and count as no values. In our tests, crystals that were too anharmonic mostly came out at 0.4 to 0.9 times their measured conductivities, but CuI at 4 times. The force constants were fitted to the forces in 86 randomly displaced supercells, without the long-range forces of Born charges, for which the crystal's gap in r²SCAN+rVV10 is too narrow.", "By direction, the solution came to 0.19 W/(m K) in the plane of a and b, and 0.15 along c.", "The heat capacity is 1.11 MJ/(m³ K). In displacements as large as classical thermal motion's, the cubic forces are 37% of the harmonic ones. The strongest bonds set that figure, which says little of a loosely held atom. Over all the modes, most of which carry little heat, the phonons' widths are on average 32.1% of their frequencies, and would be 12.8% without four-phonon scattering. Four-phonon collisions make 38% of the scattering of those that carry the heat.", "Half of the heat is carried by phonons below 20 cm⁻¹, and nine tenths below 146, in a spectrum that reaches 245 and whose widest gap runs from 158 to 181. Half is carried by free paths of over 2.3 nm, in modes that hold 0.96% of the heat capacity. Half is carried by phonons that are faster than 1.3 km/s, and half by those that live longer than 1.6 ps. These medians follow whichever modes still carry the heat, so more scattering can raise them.", "By frequency, in steps of 20 cm⁻¹ from zero, the shares of the heat are 51, 19, 10, 3, 2, 1, 2, 4, 0 and 3%, with 5% above 200. By branch, counted from the lowest at each wavevector, the first 6 carry 22, 18, 23, 2, 2 and 5%, and the other 21 together 29%.", "These are the 8 modes with the largest shares of the heat on this mesh of 1,134 wavevectors, each with its number of equivalent wavevectors, its frequency, speed and lifetime, and their joint share: branch 3 at q = (1/9, 0, 0), ×4, 11 cm⁻¹, 2.3 km/s, 8.6 ps, 5.5%; branch 3 at q = (1/9, 0, 1/7), ×8, 16 cm⁻¹, 2.4 km/s, 4.3 ps, 4.7%; branch 3 at q = (0, 0, 1/7), ×2, 9 cm⁻¹, 2.0 km/s, 16 ps, 3.5%; branch 3 at q = (1/9, 1/9, 1/7), ×8, 18 cm⁻¹, 2.2 km/s, 3.8 ps, 3.1%; branch 1 at q = (1/9, 0, 1/7), ×8, 7 cm⁻¹, 1.3 km/s, 6.6 ps, 2.1%; branch 2 at q = (1/9, 0, 1/7), ×8, 7 cm⁻¹, 1.1 km/s, 8.3 ps, 2.1%; branch 3 at q = (1/9, 1/9, 0), ×4, 13 cm⁻¹, 1.9 km/s, 5.5 ps, 2.1%; branch 1 at q = (1/9, 1/9, 1/7), ×8, 8 cm⁻¹, 1.3 km/s, 6.0 ps, 1.8%. The modes nearest Γ also stand for the longer waves that the mesh misses, so their shares, and those of the lowest frequencies, depend on the mesh. The four-phonon rates are sampled at random, so the lifetime and share of a mode that is scattered mostly that way can be far off.", "It would be 53% higher without four-phonon scattering, the same with one isotope of each element, and the same by relaxation times, which treat every collision as resisting the flow. Tunnelling between modes gives 60% of it, or 0.11 W/(m K), which is left out of the shares of the heat above. Our own correction for the longest sound waves, which phono3py's mesh samples poorly, gives 5% of the conductivity. In grains of 100 nm, whose walls scatter every phonon, it is 0.17 W/(m K), or 94% as much. That includes 0.11 W/(m K) of tunnelling, which was calculated again with the walls' scattering added to the modes' widths. Of the heat in those grains, tunnelling aside, half is carried below 21 cm⁻¹ and nine tenths below 149, and the lowest three branches carry 60%. With tunnelling, the conductivity within such a grain is 0.18 W/(m K) along a, 0.18 along b and 0.15 along c. Tunnelling isn't calculated again for the mean values without four-phonon scattering and with one isotope of each element, but is held at 0.11 W/(m K).", "By the fitted force constants, the lowest optical mode at Γ is 23 cm⁻¹, moving the atoms mostly perpendicular to c, with 100% of its kinetic energy on Br; and the lowest mode of the waves that double the cell, at q = (1/2, 0, 1/2), is 22 cm⁻¹, with 36% of its kinetic energy on Br, 26% on I, 25% on Cs and 13% on Nb. Under 40 cm⁻¹ the fit can be off by tens of cm⁻¹, and can hide a weak instability. A mode can be low because its atoms are heavy, so these shares needn't show which atom is held most loosely.", "At 600 K its phonons are strongly damped. Heat then also shifts their frequencies, which is left out, and can change the value by a third or more.", "A separate calculation of its harmonic spectrum, by frozen waves, found no imaginary mode at its own wavevectors.", "The remaining notes are on the crystal's structure and ground state.", "The magnetic order is undecided, since the lowest states are too close to rank with confidence.", "A distortion to a lower symmetry shifts atoms by up to 0.01 Å, which is averaged out in the structure that is given."]}, "run_times": {"this_property": ["Drawing of randomly displaced supercells: 1 s on 4 vCPUs (Intel Xeon).", "r²SCAN+rVV10 single point, 90 runs (spin-polarised): from 45 s (36 atoms, 18 k-points) to 6.1 min (45 atoms, 24 k-points) on 16 vCPUs, summing to 3.7 h.", "phono3py and FourPhonon, phonon Boltzmann transport with three-phonon scattering and randomly sampled four-phonon processes, after a fit of force constants to given forces (9 atoms, 1,134 three-phonon q-points): 3.0 min on 16 vCPUs (AMD EPYC).", "Together these used 60 vCPU-hours."]}}